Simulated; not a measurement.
{"formula": "TmZn", "space_group": "Pm-3m", "property": "the elastic constants, and the bulk, shear and Young's moduli, in a hybrid", "method": {"name": "small strains in a hybrid, starting from the crystal as relaxed in r²SCANh", "program": "dft", "run_in": "r²SCANh", "as_run": ["The DFT code strained the relaxed crystal in r²SCANh. Its stresses are corrected for a coarse k-mesh by runs of r²SCAN. r²SCAN has next to no gap there, so that correction is rough. With unscreened exchange a metal's shear constants may be further off."], "in_general": "The crystal is strained slightly along each independent direction, in the hybrid that relaxed it and its own magnetic order. Each cell's atoms are relaxed on a coarse k-mesh, and r²SCAN's change of stress on a fine one corrects for that, except in a magnetic or correlated insulator, or where a strain nearly closes r²SCAN's gap. The moduli are Hill's means at 0 K. The DFT code relaxes the crystal and each strained cell's atoms, and gives the stresses. Our own scripts combine them and fit the constants.", "caveats": ["Our PAW files hold the 4f electrons of Tm in the core, as those of a trivalent ion, so its 4f moments and levels are left out unless a method treats that shell by name."]}, "caution": "Some of these results are doubtful; see the notes after them.", "structure": {"cell": {"a": 3.496}, "sites": [["Tm", "1a", 0, 0, 0], ["Zn", "1b", 0.5, 0.5, 0.5]], "relaxed_in": "r²SCANh", "starting_structure": "a measured one from the Crystallography Open Database"}, "values": {"bulk_modulus_in_GPa": 73, "shear_modulus_in_GPa": 44, "Young's_modulus_in_GPa": 110}, "notes_on_the_results": {"notes": ["The DFT code strained the relaxed crystal in r²SCANh. Its stresses are corrected for a coarse k-mesh by runs of r²SCAN. r²SCAN has next to no gap there, so that correction is rough. With unscreened exchange a metal's shear constants may be further off.", "Elastic constants in GPa (atoms relaxed under strains of about 2%): C₁₁ = 110, C₁₂ = 54.1, C₄₄ = 59.9.", "A polycrystal, by Hill's mean: bulk modulus 72.7 GPa, shear modulus 44.1 GPa, Young's modulus 110 GPa, Poisson's ratio 0.25.", "With 1,372 k-points on the coarse mesh in place of 1,331, the bulk and shear moduli are 72.6 and 44.2 GPa, and single strains' stiffnesses move by up to 1%.", "Held at the hybrid's lattice and not its own, and with its atoms relaxed, r²SCAN gives a bulk modulus of 70.7 GPa and a shear modulus of 41.1 GPa."], "on_the_method": {"caveats": ["With 1,372 k-points on the coarse mesh in place of 1,331, the bulk and shear moduli are 72.6 and 44.2 GPa, and single strains' stiffnesses move by up to 1%."]}}, "run_times": {"this_calculation": ["r²SCAN relaxation in a fixed cell for the elastic constants (2 atoms, 23×23×23 k-mesh, 1 step): 6 s on 4 vCPUs (AMD EPYC).", "r²SCAN relaxation in a fixed cell for the elastic constants, 2 runs (2 atoms, 23×23×23 k-mesh, 1 step): 19 s each on 16 vCPUs (Intel Xeon).", "r²SCANh relaxation in a fixed cell for the elastic constants, 2 runs (2 atoms, 11×11×11 k-mesh, 1 step): 2.7 to 3.6 min each on 16 vCPUs (Intel Xeon).", "r²SCAN single point for the elastic constants, 6 runs (2 atoms): from 3 s (11×11×11 k-mesh) to 19 s (23×23×23 k-mesh) on 4 vCPUs (AMD EPYC), summing to 49 s.", "r²SCANh single point for the elastic constants, 2 runs (2 atoms, 1,372 k-points): 62 to 84 s each on 16 vCPUs (AMD EPYC).", "Together these used 2.6 vCPU-hours."]}}